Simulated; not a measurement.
{"formula": "YCuTeS", "space_group": "P2_1/c", "property": "spin–orbit splittings at the band edges", "method": {"name": "r²SCAN with spin–orbit coupling", "program": "dft", "known_error": "In our tests on 11 semiconductors with no atom heavier than tellurium, r²SCAN's split-off energies were typically 5% under the measured ones (in Carrier and Wei, arXiv:cond-mat/0403409), while its gaps are usually too narrow, and its spin splittings have had only one test against measurement (Sakano et al., arXiv:1205.3005)."}, "notes": ["The bands, and so the gap, were made self-consistent with spin–orbit coupling, with no atom moved.", "The crystal has an inversion, which with time reversal keeps every level twofold, so no band's spins are split.", "Coordinates of k are in the reciprocal axes of the conventional cell.", "The remaining notes are on the crystal's structure and ground state.", "r²SCAN puts Cu's and Ag's filled d levels too high, so such a compound's gap is typically 0.6 to 1.1 eV too narrow, and can close.", "With spin–orbit coupling a gap in r²SCAN is usually too narrow, so it needn't be nearer the real one than the gap without."], "values": {"r²SCAN_gap_without_the_coupling_eV": 0.7, "r²SCAN_gap_with_the_coupling_eV": 0.6, "valence_top_at": "Γ", "conduction_bottom_at": "near k = (0.15, 0, −0.06)", "valence_spin_splitting_meV": 0, "valence_spin_splitting_coefficient_α_eV_Å": 0, "conduction_spin_splitting_meV": 0, "conduction_spin_splitting_coefficient_α_eV_Å": 0}, "structure": {"cell": {"a": 6.309, "b": 7.42, "c": 7.441, "beta": 92.73}, "sites": [["Y", "4e", 0.1377, 0.0227, 0.2699], ["Cu", "4e", 0.4229, 0.6543, 0.4637], ["Te", "4e", 0.3791, 0.1115, 0.7242], ["S", "4e", 0.0774, 0.7322, 0.4993]], "relaxed_in": "r²SCAN", "starting_structure": "a guess, made by putting other elements into another crystal's structure, and relaxing or resizing it with learned potentials"}, "ground_state": {"method": "r²SCAN", "program": "dft", "energy_above_hull_meV_per_atom": 35, "magnetic_order": "none"}, "notes_on_the_results": {"notes": ["Without the coupling, the valence edge at Γ has three levels within 268 meV. With it, the second pair of levels there lies 144 meV lower than the first, and the third 571 meV lower. The closest fit to one threefold level has a split-off energy of 461 meV. That doesn't count as a value, since without the coupling another level lies 615 meV lower, and the coupling here may be strong enough to mingle the two.", "Without the coupling, the conduction edge isn't a threefold level that lies clear of the other bands, so it gets no split-off energy."]}, "run_times": {"this_property": ["r²SCAN+SOC single point with band energies (16 atoms, 48 k-points, with a search for the band edges over many further k-points): 25 s on 16 vCPUs (AMD EPYC)."]}}